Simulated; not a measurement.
{"material": "amorphous SiO₂/largely crystalline HfO₂ with an oxide layer of 75% Ba and 25% Ca", "family": "dipole layers between amorphous silica and largely crystalline hafnia", "design": {"dopant": "Ca", "codopant": "Ba", "share": 75}, "added_cations_1e14_per_cm2": {"Ba": 5.44, "Ca": 1.81}, "method": "Learned potentials made this structure. NEP89 quenched the two films, and PET-MAD relaxed them, and then, with every mass set to 25 u, melted the middle of the stack at 5000 K, held it at 3200 K for 4.5 ps, cooled it to 1400 K in 9 ps and then to 100 K, and relaxed it. r²SCAN at 500 eV (PAW, Γ point, dipole correction) then relaxed it for up to 12 steps, towards 0.12 eV/Å. Atoms tagged 0 stayed where the potentials put them, and those tagged 2 moved as one body. The undoped stacks' and crystalline oxides' values were calculated beforehand in the DFT code, with the same PAW files. A threshold shift is the vacuum step of a blank, which is the same stack with a layer of HfO₂, less this stack's.", "check_against_measurements": "This method missed its check: for six elements, differences between mean shifts were 0.32 V off, where 0.25 was allowed and predicting no change gives 0.44. That supports a large change's direction, and not its size. The other quantities are unchecked. No measured shift was compared for Ba. No measured shift was compared for Ca.", "limits": "There is no silicon channel, gate metal or fixed charge, and the layer was put at the interface by hand. The potentials have no explicit long-range electrostatics. PET-MAD's energies favour large dipoles more than r²SCAN's do, so it probably exaggerates differences between layers. The slab's free faces can set its gap. The melt's height is fixed by an assumed volume for each oxide, which the added thickness mostly repeats.", "note": "This is one small glass. Its step scatters from glass to glass by 0.6 to 1.2 V, depending on the layer, so only the mean of many is a prediction. A state's shares are as the DFT code divides it among the atoms, and another division would give other shares.", "zero_of_the_shifts": "The blank only adds HfO₂ to HfO₂, which should shift nothing, yet its vacuum step lies 0.26 ± 0.05 V from that of the stack with no layer, for an unknown cause. So the zero of these shifts is unsure by about that much, and those from the blank were mostly more negative than the measured ones.", "threshold_shift_of_all_cells_V": {"mean": -1.33, "standard_error": 0.085, "cells": 128, "mean_from_the_stack_with_no_layer": -1.065}, "r2SCAN": {"vacuum_step_hafnia_less_silica_eV": -1.634, "slab_gap_eV": 4.128, "highest_filled_state_shares": {"O": 0.95, "Si": 0.05, "Hf": 0.0, "Ba": 0.0, "Ca": 0.0}, "lowest_empty_state_shares": {"O": 0.39, "Si": 0.0, "Hf": 0.61, "Ba": 0.0, "Ca": 0.0}, "threshold_shift_V": -0.262, "largest_force_left_eV_per_angstrom": 0.191, "dopants": {"Ba": {"effective_coordination_number": 5.98, "oxygen_bond_angstrom": 2.725, "share_of_its_oxygens_on_Si": 0.63, "share_of_its_oxygens_on_Hf": 0.4}, "Ca": {"effective_coordination_number": 4.86, "oxygen_bond_angstrom": 2.33, "share_of_its_oxygens_on_Si": 0.2, "share_of_its_oxygens_on_Hf": 0.8}}, "Si_O_Si_bridges": 45, "oxygens_on_one_Si": 7, "O_O_bonds": 0}, "structure_from_the_learned_potentials": {"cell_angstrom": [10.5, 10.5, 29.0], "elements": "O O O O Si Si O Si Si Si Si O O Si O O O O Si O O O Si O O O Si Si O Si Si Si Si O O O O Si O O O Si O Si O O O O Si O O O O O O Si Si O Si O O O O O Si O O O O Si O O Hf O O O O O O O O O O O O O O Hf O Hf O Hf O O Hf O O O O O Hf Hf O Hf O O O O O Hf O Hf Hf Hf O Hf O Hf O Hf O O O O O O Hf Hf Hf O Hf O O O Hf Hf Hf O O O O Hf Hf O O Ba Ca Ba Ba Ba O Ba O O O O Ca O Ba O", "tags": "1110011010111111010010010010010001010111011110111000001101001110101001011121111211222112221122121211212122222221122212121212111222121121211211121111111111111111", "positions_angstrom": [[1.414, 4.868, 11.166], [2.447, 9.233, 10.68], [0.23, 6.008, 13.552], [1.158, 9.436, 7.101], [10.282, 9.322, 7.908], [7.915, 6.447, 11.585], [2.174, 7.179, 12.168], [3.871, 9.848, 6.416], [1.466, 5.751, 12.601], [7.702, 5.45, 6.367], [3.647, 0.285, 9.33], [3.739, 7.176, 9.889], [1.139, 6.987, 9.765], [9.532, 9.144, 10.985], [5.259, 8.466, 12.226], [8.449, 2.203, 12.376], [6.388, 6.367, 6.168], [4.08, 10.38, 13.472], [8.786, 3.986, 8.76], [4.925, 8.612, 6.246], [10.208, 4.666, 9.166], [4.45, 1.598, 8.737], [5.206, 7.167, 6.929], [8.357, 10.166, 11.385], [5.641, 7.363, 8.494], [8.546, 9.056, 5.328], [5.393, 6.928, 12.714], [4.771, 2.083, 7.224], [7.656, 3.997, 5.633], [1.096, 5.359, 9.605], [1.164, 9.407, 5.49], [3.706, 4.853, 7.824], [9.131, 0.048, 5.731], [4.792, 4.929, 9.086], [3.899, 6.18, 6.888], [8.011, 3.324, 9.994], [9.299, 10.493, 7.36], [7.743, 3.48, 11.579], [6.37, 0.472, 12.673], [4.882, 5.936, 11.562], [9.624, 7.906, 7.447], [1.63, 0.111, 11.159], [4.689, 6.516, 14.163], [8.007, 0.628, 12.676], [4.592, 0.075, 10.706], [0.422, 7.996, 5.082], [2.16, 0.9, 9.779], [6.903, 6.443, 10.34], [5.247, 6.396, 9.83], [3.931, 3.467, 6.992], [6.352, 2.299, 7.092], [4.395, 0.877, 6.181], [0.125, 0.099, 5.024], [2.744, 9.601, 5.231], [8.623, 0.182, 14.097], [3.627, 5.233, 14.696], [9.46, 7.758, 5.811], [1.997, 1.064, 12.345], [7.792, 2.586, 6.438], [8.871, 6.288, 5.591], [8.498, 4.941, 11.929], [6.257, 3.508, 12.109], [9.07, 7.614, 11.374], [8.246, 1.367, 5.448], [5.04, 10.092, 12.242], [8.867, 2.793, 7.649], [4.479, 3.907, 14.913], [2.251, 5.004, 8.523], [7.91, 5.144, 7.973], [2.412, 7.63, 10.597], [3.472, 9.816, 8.004], [10.13, 9.359, 9.498], [1.833, 2.565, 18.244], [6.059, 4.424, 18.6], [1.522, 9.454, 23.973], [6.525, 9.127, 16.58], [0.722, 4.462, 18.286], [8.449, 2.466, 20.291], [8.597, 4.12, 18.286], [6.765, 5.956, 23.976], [3.207, 9.483, 20.339], [0.404, 2.285, 19.625], [1.837, 7.704, 22.156], [9.58, 9.459, 23.924], [9.576, 5.963, 23.931], [0.7, 7.419, 18.035], [3.187, 4.159, 18.325], [5.617, 0.706, 23.545], [4.367, 4.213, 21.963], [8.209, 5.96, 22.454], [3.184, 7.689, 18.337], [4.435, 7.893, 19.905], [4.367, 0.706, 21.958], [7.092, 4.208, 22.16], [7.453, 5.938, 18.264], [7.092, 0.708, 22.16], [3.492, 5.946, 20.275], [4.323, 5.966, 23.921], [8.522, 5.965, 20.17], [0.829, 2.36, 16.578], [5.621, 4.208, 23.548], [4.38, 0.7, 19.752], [7.091, 7.708, 22.163], [4.497, 4.005, 19.853], [1.84, 0.706, 22.156], [9.619, 0.708, 21.97], [9.579, 2.458, 23.925], [6.766, 9.458, 23.976], [1.837, 4.21, 22.15], [2.955, 9.456, 22.44], [4.324, 9.459, 23.913], [9.687, 0.64, 19.908], [1.776, 9.325, 17.67], [0.374, 0.706, 23.551], [9.618, 4.21, 21.971], [5.616, 7.707, 23.549], [0.43, 9.624, 19.431], [0.375, 4.207, 23.552], [8.489, 7.866, 18.261], [0.372, 7.705, 23.554], [2.844, 5.914, 15.928], [1.521, 5.953, 23.974], [8.48, 9.426, 20.339], [1.522, 2.46, 23.967], [5.659, 2.368, 20.021], [3.153, 2.44, 20.284], [7.153, 2.497, 18.487], [2.957, 5.958, 22.443], [8.207, 9.458, 22.452], [4.324, 2.458, 23.912], [9.851, 4.227, 19.826], [6.766, 2.457, 23.972], [5.889, 7.265, 18.608], [5.801, 0.764, 18.202], [8.209, 2.457, 22.451], [9.9, 7.778, 19.724], [2.956, 2.459, 22.438], [8.452, 0.619, 18.298], [0.348, 9.738, 16.375], [9.619, 7.705, 21.97], [0.614, 6.057, 20.21], [2.001, 5.984, 18.743], [7.059, 9.472, 18.468], [4.366, 7.706, 21.96], [2.815, 0.731, 18.259], [0.241, 4.802, 15.807], [9.428, 1.092, 16.161], [3.841, 3.11, 11.576], [1.808, 9.474, 14.085], [8.614, 8.197, 15.367], [2.599, 4.883, 13.44], [6.922, 4.164, 14.675], [7.042, 6.791, 12.979], [3.163, 9.301, 16.234], [5.686, 9.502, 19.954], [7.349, 2.367, 16.493], [4.583, 7.614, 16.487], [0.314, 9.753, 11.793], [5.118, 0.767, 15.694], [7.745, 5.972, 16.33]]}, "structure_after_r2SCAN": {"cell_angstrom": [10.5, 10.5, 29.0], "elements": "O O O O Si Si O Si Si Si Si O O Si O O O O Si O O O Si O O O Si Si O Si Si Si Si O O O O Si O O O Si O Si O O O O Si O O O O O O Si Si O Si O O O O O Si O O O O Si O O Hf O O O O O O O O O O O O O O Hf O Hf O Hf O O Hf O O O O O Hf Hf O Hf O O O O O Hf O Hf Hf Hf O Hf O Hf O Hf O O O O O O Hf Hf Hf O Hf O O O Hf Hf Hf O O O O Hf Hf O O Ba Ca Ba Ba Ba O Ba O O O O Ca O Ba O", "tags": "1110011010111111010010010010010001010111011110111000001101001110101001011121111211222112221122121211212122222221122212121212111222121121211211121111111111111111", "positions_angstrom": [[1.406, 4.815, 11.177], [2.476, 9.2, 10.846], [0.188, 6.017, 13.49], [1.158, 9.436, 7.101], [10.282, 9.322, 7.908], [7.852, 6.433, 11.548], [2.243, 7.08, 12.178], [3.871, 9.848, 6.416], [1.453, 5.706, 12.595], [7.702, 5.45, 6.367], [3.688, 0.273, 9.3], [3.735, 7.209, 9.866], [1.134, 6.963, 9.819], [9.552, 9.082, 10.929], [4.988, 8.54, 12.498], [8.441, 2.182, 12.312], [6.388, 6.367, 6.168], [4.109, 10.943, 13.111], [8.786, 3.986, 8.76], [4.925, 8.612, 6.246], [10.208, 4.652, 9.186], [4.45, 1.598, 8.737], [5.206, 7.167, 6.929], [8.435, 10.21, 11.158], [5.641, 7.363, 8.494], [8.546, 9.056, 5.328], [5.328, 6.957, 12.704], [4.771, 2.083, 7.224], [7.656, 3.997, 5.633], [1.105, 5.333, 9.618], [1.164, 9.407, 5.49], [3.706, 4.853, 7.824], [9.131, 0.048, 5.731], [4.791, 4.934, 9.07], [3.899, 6.18, 6.888], [7.984, 3.322, 9.967], [9.299, 10.493, 7.36], [7.67, 3.434, 11.535], [6.527, 0.265, 12.625], [4.869, 5.984, 11.533], [9.624, 7.906, 7.447], [1.545, 0.052, 11.144], [4.699, 6.389, 14.134], [8.137, 0.567, 12.528], [4.728, -0.082, 10.548], [0.422, 7.996, 5.082], [2.199, 0.818, 9.805], [6.876, 6.415, 10.295], [5.224, 6.387, 9.802], [3.931, 3.467, 6.992], [6.352, 2.299, 7.092], [4.395, 0.877, 6.181], [0.125, 0.099, 5.024], [2.744, 9.601, 5.231], [8.854, 0.053, 13.856], [3.637, 5.132, 14.686], [9.46, 7.758, 5.811], [1.692, 1.103, 12.3], [7.792, 2.586, 6.438], [8.871, 6.288, 5.591], [8.375, 4.919, 11.948], [6.185, 3.402, 12.061], [9.02, 7.585, 11.336], [8.246, 1.367, 5.448], [5.087, 10.165, 12.128], [8.867, 2.793, 7.649], [4.481, 3.794, 14.808], [2.251, 5.004, 8.523], [7.91, 5.144, 7.973], [2.422, 7.606, 10.623], [3.472, 9.816, 8.004], [10.257, 9.336, 9.494], [2.337, 2.499, 17.822], [6.575, 4.372, 18.16], [2.044, 9.41, 23.523], [7.012, 9.08, 16.206], [1.245, 4.36, 17.814], [8.952, 2.412, 19.841], [9.141, 4.129, 17.875], [7.286, 5.911, 23.526], [3.708, 9.448, 19.891], [0.932, 2.254, 19.246], [2.358, 7.659, 21.706], [10.102, 9.414, 23.473], [10.098, 5.919, 23.481], [1.225, 7.44, 17.637], [3.742, 4.03, 17.843], [6.139, 0.662, 23.094], [4.889, 4.169, 21.513], [8.731, 5.915, 22.004], [3.718, 7.686, 17.885], [4.92, 7.845, 19.474], [4.889, 0.662, 21.508], [7.614, 4.164, 21.71], [7.946, 5.914, 17.904], [7.613, 0.663, 21.71], [3.974, 5.889, 19.774], [4.845, 5.922, 23.471], [9.014, 5.932, 19.771], [1.245, 2.165, 16.245], [6.143, 4.163, 23.098], [4.91, 0.669, 19.323], [7.613, 7.663, 21.712], [4.986, 3.969, 19.399], [2.362, 0.662, 21.706], [10.141, 0.663, 21.52], [10.1, 2.413, 23.475], [7.288, 9.413, 23.526], [2.359, 4.166, 21.7], [3.477, 9.411, 21.99], [4.846, 9.414, 23.463], [10.212, 0.612, 19.466], [2.312, 9.289, 17.303], [0.896, 0.661, 23.101], [10.14, 4.166, 21.521], [6.138, 7.662, 23.098], [0.963, 9.612, 19.019], [0.897, 4.162, 23.102], [9.013, 7.806, 17.833], [0.894, 7.66, 23.104], [2.927, 5.814, 15.953], [2.043, 5.908, 23.524], [8.994, 9.398, 19.891], [2.043, 2.415, 23.517], [6.172, 2.346, 19.606], [3.664, 2.396, 19.85], [7.677, 2.467, 18.099], [3.479, 5.913, 21.993], [8.729, 9.413, 22.002], [4.846, 2.414, 23.462], [10.422, 4.212, 19.402], [7.287, 2.413, 23.522], [6.392, 7.197, 18.229], [6.362, 0.754, 17.799], [8.731, 2.413, 22.0], [10.445, 7.731, 19.279], [3.478, 2.414, 21.988], [8.982, 0.574, 17.851], [0.872, 9.654, 16.004], [10.141, 7.66, 21.52], [1.102, 5.978, 19.677], [2.54, 5.921, 18.104], [7.598, 9.446, 18.062], [4.888, 7.662, 21.51], [3.382, 0.692, 17.82], [0.089, 4.399, 15.579], [9.883, 0.927, 15.727], [3.676, 2.893, 11.815], [2.226, 9.334, 13.836], [9.16, 8.041, 14.932], [2.528, 4.828, 13.494], [6.941, 4.185, 14.534], [6.981, 6.895, 12.906], [3.718, 9.281, 15.836], [6.181, 9.457, 19.499], [7.916, 2.422, 16.093], [5.2, 7.663, 16.153], [0.306, 9.58, 11.821], [5.498, 0.739, 15.377], [8.154, 5.918, 15.957]]}, "run_times": ["melt and quench of 2 cells with the learned potential PET-MAD, 64 runs (160 atoms): 2,040 to 4,809 s each on 4 vCPUs (AMD EPYC, Intel Xeon).", "r²SCAN relaxation, 128 runs (160 atoms): 93 to 1,182 s each on 16 vCPUs (AMD EPYC, Intel Xeon).", "HSE06 single point, 4 runs (160 atoms): 399 to 710 s each on 16 vCPUs (AMD EPYC, Intel Xeon)."]}